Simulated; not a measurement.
{"formula": "Cs2CuAmBr6", "space_group": "Fm-3m", "property": "orbital make-up of the electronic states", "method": {"name": "r²SCAN+rVV10, with Löwdin's projections of the states", "program": "our DFT code", "known_error": "In our tests on 61 crystals, our DFT code and VASP agreed within 0.05 eV on a centre and 1 point on a share nine times in ten, but another choice of orbitals often changes a share by 10 to 60% of itself, and typically moves a centre by 0.1 eV, or by 0.3 for an early metal's d and 0.7 for a metal's p."}, "notes": ["Our DFT code projects the states on free atoms' orbitals, made orthogonal by Löwdin's method, and our own script averages over energy, so counts and shares are approximate.", "A shell's centre is the mean energy of the middle 80% of its filled states, over all its element's atoms, and its marks are the means around their 10% and 90% points. Its count includes its share of the bonds, so a formally empty shell has one too.", "Energies are from the Fermi level, and states are counted down to −12 eV, or −17 for Cs 5p, Am 6d and Br 4p. A shell may have gaps between its marks, so its centre is a mean and needn't be a level. Weight in a distant band can pull a mark far out, and the centre too.", "In reality the 5f states of Am are much changed by spin–orbit coupling and by correlation, which are left out, so their figures are only a rough guide.", "Densities of states are of both spins, and are converged to about 5%, except beside narrow peaks and in dips. Those at the Fermi level are averaged over about 0.1 eV, so beside a steep edge they take in its tail.", "The empty d shell of Cs isn't projected on, though those of Ca, Sr and Ba are. So the other atoms' figures take in part of that weight, and can read up to about a fifth higher than they would beside one of those three.", "The rest of the states lies in shells that aren't named, such as most elements' outer s, or in no orbital, as between the atoms. Most metals' empty p shells aren't projected on, so their neighbours' counts and shares take in part of that weight.", "The d shell of Am is wide enough to take in part of the neighbours' states, so its weight in the filled states and at the Fermi level can be too high.", "These states are calculated without spin–orbit coupling, which would split Br 4p and Cs 5p.", "The remaining notes are on the crystal's structure and ground state.", "Nearly all the compounds of Am from which the hull is built are copies of like elements' compounds, so a missing competing phase is likelier than usual.", "r²SCAN binds monovalent Cu in halides too weakly against divalent Cu and the metal, by 0.3 to 0.5 eV for each Cu atom in our tests against measurement. So it makes the real CuCl, CuBr and CuI unstable, and halides with less Cu too stable.", "A partly filled 5f shell has several states in r²SCAN, and a calculation can end in one that is up to 0.1 eV per atom above the lowest, with another gap and another ranking of the magnetic orders. In our tests against measurement, r²SCAN bound trivalent americium too weakly, by about 0.8 eV for each Am atom, and tetravalent by 0.4. So it can make americium divalent where it really isn't.", "The ground state's moments on americium are the spins alone, without the orbital moments that spin–orbit coupling brings. In trivalent americium, the usual kind, the orbital moment cancels the spin, so americium may really have no moment.", "r²SCAN puts the filled 5f levels of americium too high and the empty ones too low, which can close a gap, and then makes its magnetic order unreliable.", "Without a U, r²SCAN+rVV10 can turn an insulating oxide or halide with moments into a metal.", "r²SCAN+rVV10 can give a metal moments that are too large, or that the real one lacks, and can choose the wrong order."], "caution": "The crystal's structure or ground state is in some doubt; see the notes after the results.", "values": {"filled_shells": {"Cs 5p": {"electrons_per_atom": 6.0, "centre_eV": -8.28, "lower_mark_eV": -8.3, "upper_mark_eV": -8.2}, "Cu 3d": {"electrons_per_atom": 9.7, "centre_eV": -1.41, "lower_mark_eV": -3.5, "upper_mark_eV": -0.6}, "Am 6d": {"electrons_per_atom": 1.9, "centre_eV": null, "lower_mark_eV": null, "upper_mark_eV": -2.3}, "Am 5f": {"electrons_per_atom": 6.5, "centre_eV": -0.73, "lower_mark_eV": -1.8, "upper_mark_eV": -0.3}, "Br 4p": {"electrons_per_atom": 5.5, "centre_eV": -3.04, "lower_mark_eV": -4.4, "upper_mark_eV": -1.8}}, "states_at_the_fermi_level_per_eV_per_atom": 0.4, "mean_states_per_eV_per_atom_in_ranges_from_the_fermi_level": {"−1.5 to 0 eV": 1.07, "−0.3 to 0 eV": 0.34, "0 to 0.3 eV": 0.31, "0 to 1.5 eV": 0.066}, "shares_at_the_fermi_level_percent": {"Am 5f": 58, "Br 4p": 20, "Cu 3d": 19, "Am 6d": 1, "the rest": 2}, "states_at_the_fermi_level_per_eV_per_atom_of_its_element": {"Cu 3d": 0.78, "Am 6d": 0.023, "Am 5f": 2.34, "Br 4p": 0.13}}, "structure": {"cell": {"a": 10.976}, "sites": [["Cs", "8c", 0.25, 0.25, 0.25], ["Cu", "4a", 0, 0, 0], ["Am", "4b", 0.5, 0.5, 0.5], ["Br", "24e", 0.2392, 0, 0]], "relaxed_in": "r²SCAN+rVV10", "starting_structure": "a guess, made by putting other elements into another crystal's structure, with its cell estimated from like compounds, by learned potentials and a fit to DFT's volumes"}, "ground_state": {"method": "r²SCAN+rVV10", "program": "our DFT code", "energy_above_hull_meV_per_atom": 16, "magnetic_order": "ferromagnetic"}, "notes_on_the_results": {"notes": ["Part of Am 6d lies far down, among the s bands, which pull its lower mark down to −15.3 eV, and can pull its centre too, which comes out at −5.81 eV, so neither is given as a value.", "Within 1.5 eV of the Fermi level the density of states, per eV and atom and averaged over about 0.1 eV, is highest (2.49) at −1.35 eV. It stays above half of that from −1.43 to −1.23 eV. Within 1.5 eV of the Fermi level it is lowest (0.000) at +1.45 eV.", "The remaining notes are on the crystal's structure and ground state.", "A distortion to a lower symmetry strains the crystal by up to 0.7% and shifts atoms by up to 0.02 Å, which is averaged out in the structure that is given."]}, "run_times": {"this_property": ["Our DFT code, r²SCAN+rVV10 single point with density of states (10 atoms, 6×6×6 k-mesh, 11×11×11 k-mesh for the density of states, spin-polarised): 80 s on 16 vCPUs (Intel Xeon)."]}}